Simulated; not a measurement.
{"formula": "La3YO6", "space_group": "R-3", "property": "point defect", "of": {"defect": "interstitial O"}, "method": {"name": "r²SCAN supercell at one k-point, searched from several starting structures in PBEsol, relaxed in VASP, given its energies by single points in our DFT code, corrected for its size, and set against HSE06's band edges", "program": "VASP 6.6.1 for the supercells' structures, with our DFT code for their energies, our DFT code for the band edges and the permittivity, and pydefect 0.10.1 for the correction", "known_error": "This sort of defect wasn't checked systematically, but donors' levels deeper than 0.1 eV were 0.4 eV from measured ones on average, and anion vacancies' 0.6 eV; formation energies were 0.5 eV off for Schottky and Frenkel pairs, nearly all in halides, and a like calculation of neutral oxygen vacancies was 0.8 eV off. All those tests but the oxygen vacancies' had VASP's energies for the supercells, and not our DFT code's. The cells weren't relaxed again in our DFT code, which would usually change the energies only slightly."}, "notes": ["Charges from +2 to −2 were calculated, in a supercell of 60 atoms whose images lie 10.1 Å apart. There, at one mean-value k-point, away from Γ, VASP relaxed 19 defect structures with PBEsol, and then, with r²SCAN, the best at each charge that the defect held. A relaxation stops, often at its first step in the second functional, once it is predicted to gain under 4 meV more in the first or 8 meV in the second, and that gain is counted. One that runs out of steps may have up to 50 meV left. The size correction (after Kumagai and Oba) uses a static permittivity of 14.9 to 16.6 by axis.", "The remaining notes are on the crystal's structure and ground state.", "The gap in r²SCAN is typically 20 to 30% too narrow, by our tests."], "caution": "Some of these results are doubtful; see the notes after them.", "structure": {"cell": {"a": 10.145, "c": 11.787}, "sites": [["La", "18f", 0.0384, 0.2661, 0.2089], ["Y", "3a", 0, 0, 0], ["Y", "3b", 0, 0, 0.5], ["O", "18f", 0.0274, 0.1845, 0.8776], ["O", "18f", 0.0303, 0.2121, 0.4056]], "relaxed_in": "r²SCAN", "starting_structure": "a calculated one from the Alexandria database"}, "values": {"host_band_gap_eV": 5.38, "stable_charges": [0, -2], "transition_levels": [{"charges": "0/-2", "above_valence_band_eV": 2.0, "below_conduction_band_eV": 3.38}], "formation_energy_with_fermi_level_at_valence_band_top_eV": {"+2": 1.58, "+1": 1.41, "0": 1.41, "-1": 3.9, "-2": 5.41}, "formation_energy_with_fermi_level_in_mid_gap_eV": 0.03, "growth_for_these_energies": {"favours_the_defect": "most", "chemical_potentials_from_elements_at_0_K_eV": {"O": -1.1}, "in_equilibrium_with": ["O₂ gas at 1000 K and 1 bar"]}, "opposite_growth": {"chemical_potentials_from_elements_at_0_K_eV": {"O": -6.14}, "in_equilibrium_with": ["elemental La", "solid La₂O₃ from the Materials Project"], "adds_to_formation_energy_eV": 5.04}}, "ground_state": {"method": "r²SCAN", "program": "our DFT code", "energy_above_hull_meV_per_atom": 4, "magnetic_order": "none"}, "notes_on_the_results": {"notes": ["Aligned by the mean electrostatic potential, HSE06's valence-band top lies 0.69 eV below r²SCAN's, and its conduction-band bottom 0.36 eV above r²SCAN's, whose gap is 4.34 eV with the supercell's settings. Unless it is said below, a deep level stays put while those edges move, so its depth changes by that edge's shift.", "The formation energies and levels are from single points in our DFT code with r²SCAN, at the same k-point, on the structures that VASP relaxed: the perfect cell's and the defect's at charges of +2, +1, 0, −1 and −2. The elements' energies are our DFT code's too, as the chemical potentials are. The structures, the spins, the orbitals that decide which states count and the relaxation that follows a capture are VASP's. So are r²SCAN's own gap and band edges above.", "The level (0/−2) takes more than one electron at once (negative U), and there the charge −1 lies 0.49 eV higher. No positive state was found to be stable in the gap (though +1 misses by under 0.01 eV).", "At a charge of −2, it has 1 Y at 2.23 Å, 3 La at 2.44 Å and 3 O at 2.71 Å. At a charge of 0, it has 1 O at 1.50 Å.", "These energies put the crystal 4 meV per atom above its competing phases of other formulas, which is within the functional's error, so it is taken as level with them, which narrows the chemical potentials' range or fixes them. From its element at 0 K, whatever else that would form, it costs 1.10 eV less.", "At a charge of 0 the defect can capture an electron from the conduction-band bottom, which frees 2.89 eV. Its luminescence isn't settled, since the run at a charge of −1 with the atoms held didn't finish. This capture is at the level (0/−1), 2.50 eV above the valence-band top and 2.89 eV below the conduction-band bottom. That isn't among the levels above, since the state at a charge of −1 misses being stable by 0.49 eV where it comes nearest. In that state, with one unpaired electron and 62% of the atoms' spin on one O, it has 3 La at 2.50 Å, 1 Y at 2.53 Å and 6 O at 2.67 to 2.71 Å.", "Much of the conduction-band bottom lies on La, whose 4f levels r²SCAN misplaces, so the defect's levels are less sure than usual.", "O₂ is taken as no richer than at 1000 K and 1 bar, and all else is at 0 K. With the Fermi level less than 2.68 eV below the conduction-band bottom its energy is below zero, so it would form until it had pushed the Fermi level back.", "At a charge of +2 and +1, where it isn't stable, the last carriers may be the band's own, which only so small a cell holds near the defect. Each charge's spin was chosen at a k-point that splits degenerate levels, and in PBEsol unless another came close there, so a higher one may be the true one. Only its likeliest places were calculated, so a lower one may have been missed. Only the nearest neighbours are listed, so longer bonds may be left out. HSE06 often makes so wide a gap too narrow, by a few tenths of an eV or, in the widest, by over 2 eV, so levels may lie further from one edge or both than is given, and one just inside the true gap may be missed. The edges' error also passes into the formation energies of charged states, and of those with a shallow or localised carrier.", "The remaining notes are on the crystal's structure and ground state.", "Learned potentials relaxed some other structures of this formula and put them higher, and DFT didn't calculate them, so one may still be lower."]}, "run_times": {"this_property": ["Our DFT code, r²SCAN single point, 7 runs: from 11 s (20 atoms, 32 k-points) to 1.9 min (61 atoms, 1 k-point, charged cell) on 4 vCPUs (Intel Xeon), summing to 6.7 min.", "Our DFT code, HSE06 single point with band energies (20 atoms, 3×3×3 k-mesh, bands at 1 k-point): 72 s on 16 vCPUs (AMD EPYC).", "Our DFT code, r²SCAN single point with band energies (20 atoms, 54 k-points, bands at 4 k-points): 6 s on 16 vCPUs (AMD EPYC).", "Our DFT code, r²SCAN DFPT Γ-point phonons, permittivity and Born charges with their ground state (20 atoms, 32 k-points, further k-points of its own for the field's response): 32 s on 16 vCPUs (AMD EPYC).", "pydefect, finite-size charge corrections, 16 runs: 2 to 3 s each on 4 vCPUs (AMD EPYC), summing to 33 s.", "Its runs, timed or not, include those on the perfect crystal, and any on an element, but not those behind its hull of competing phases."]}}